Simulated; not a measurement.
{"formula": "K3Nb2AsSe11", "space_group": "Cc", "property": "relaxed structure and ground state", "method": {"name": "vdW-DF3-opt2", "program": "VASP 6.6.1", "in_general": "The crystal is relaxed with density functional theory in VASP, a plane-wave PAW code, using vdW-DF3-opt2, a nonlocal van der Waals functional, with spin. DFT starts from a learned potential's guess (PET-MAD or PET-OMat) where that lies near the starting structure, and from the starting structure too where the guess goes far. A few collinear magnetic orders are tried wherever a moment survives, and the relaxation keeps the starting symmetry unless such an order lowers it. All this is at 0 K, for perfectly ordered crystals, without zero-point energy, spin–orbit coupling or a Hubbard U. VASP gives the energies, forces and stresses, and our own optimiser moves the atoms and the cell, with the stress corrected for the finite cutoff."}, "values": {"volume_Å3_per_atom": 27.17, "density_g_per_cm3": 4.48, "formation_energy_eV_per_atom": -0.73, "band_gap_eV": 1.04, "least_direct_gap_eV": 1.13, "magnetic_order": "none"}, "structure": {"cell": {"a": 14.843, "b": 12.828, "c": 9.858, "beta": 100.14}, "sites": [["K", "4a", 0, 0.071, 0], ["K", "4a", 0.1181, 0.4184, 0.7537], ["K", "4a", 0.2453, 0.0731, 0.6599], ["Nb", "4a", 0.2008, 0.226, 0.2678], ["Nb", "4a", 0.3842, 0.295, 0.0807], ["As", "4a", 0.4638, 0.1545, 0.8046], ["Se", "4a", 0.0404, 0.1706, 0.6643], ["Se", "4a", 0.087, 0.3143, 0.071], ["Se", "4a", 0.119, 0.349, 0.4268], ["Se", "4a", 0.1257, 0.0745, 0.3293], ["Se", "4a", 0.2052, 0.2023, 0.0036], ["Se", "4a", 0.2977, 0.4694, 0.0227], ["Se", "4a", 0.3088, 0.4058, 0.2525], ["Se", "4a", 0.3338, 0.246, 0.4816], ["Se", "4a", 0.3714, 0.1531, 0.2855], ["Se", "4a", 0.3936, 0.3235, 0.8174], ["Se", "4a", 0.3904, 0.0935, -0.0005]], "relaxed_in": "vdW-DF3-opt2", "starting_structure": "a measured one from the Crystallography Open Database", "before_relaxation": {"space_group": "Cc", "cell": {"a": 14.944, "b": 12.916, "c": 9.945, "beta": 100.48}, "sites": [["K", "4a", 0, 0.0692, 0], ["K", "4a", 0.1208, 0.4221, 0.7505], ["K", "4a", 0.2489, 0.078, 0.6702], ["Nb", "4a", 0.2021, 0.2239, 0.2709], ["Nb", "4a", 0.3884, 0.2899, 0.0876], ["As", "4a", 0.4673, 0.15, 0.8173], ["Se", "4a", 0.0402, 0.171, 0.6713], ["Se", "4a", 0.091, 0.3084, 0.0701], ["Se", "4a", 0.1225, 0.3463, 0.427], ["Se", "4a", 0.1291, 0.0753, 0.3299], ["Se", "4a", 0.2063, 0.2005, 0.0109], ["Se", "4a", 0.3021, 0.4624, 0.0239], ["Se", "4a", 0.3104, 0.4042, 0.2477], ["Se", "4a", 0.3349, 0.2446, 0.4818], ["Se", "4a", 0.3718, 0.1534, 0.2936], ["Se", "4a", 0.3966, 0.3143, 0.8261], ["Se", "4a", 0.4023, 0.0913, 0.0114]]}}, "measured": ["Measured at an unlisted temperature: a = 14.944 Å, b = 12.916 Å, c = 9.945 Å and β = 100.48° (Do and Kanatzidis, Journal of Alloys and Compounds 381, 41, 2004; COD 1536467). The relaxed volume is 2.1% smaller. In the measured cell, the relaxed fractional coordinates put every atom within 0.15 Å of its measured place. One Se atom's nearest Se in the measured crystal lies at 2.37 Å, and in the relaxed one those two lie 2.45 Å apart. Either the calculation or the measurement may be at fault, since published coordinates are often much less sure than the cell."], "notes_on_the_results": {"notes": ["Relaxed K₃Nb₂AsSe₁₁: space group Cc, 34 atoms in the primitive cell, 27.17 Å³ per atom, 4.48 g/cm³", "Neighbours: K1 has 11 Se at 3.30 to 3.98 Å [1 more Se at 4.38 Å]. K2 has 10 Se at 3.35 to 3.86 Å and 1 As at 3.88 Å [1 more Se at 4.06 Å]. K3 has 9 Se at 3.25 to 3.91 Å and 1 As at 3.47 Å [1 more Se at 4.05 Å]. Nb1 and Nb2 have 7 Se at 2.36 to 2.89 Å [distorted NbSe₇ pentagonal bipyramid]. As has 3 Se (1 at 2.40, 1 at 2.42 and 1 at 2.50 Å) and 2 K at 3.47 and 3.88 Å. Se1 and Se4 have 1 Nb at 2.36 to 2.37 Å and 4 K at 3.25 to 3.69 Å. Se2 has 1 Se at 2.45 Å, 1 Nb at 2.60 Å (Se–Se–Nb 63°) and 3 K (1 at 3.40, 1 at 3.51 and 1 at 3.86 Å). Se3 has 1 As at 2.40 Å, 1 Nb at 2.66 Å (As–Se–Nb 101°) and 2 K at 3.35 and 3.44 Å. Se5 has 1 Se at 2.45 Å, 2 Nb at 2.63 and 2.89 Å and 4 K at 3.48 to 3.91 Å. Se6 and Se8 have 1 Se at 2.39 to 2.42 Å, 1 Nb at 2.59 to 2.63 Å (Se–Se–Nb 63 to 64°) and 2 K at 3.25 to 3.47 Å. Se7 has 1 Se at 2.39 Å, 2 Nb at 2.61 and 2.83 Å and 2 K at 3.41 and 3.62 Å. Se9 has 2 Se at 2.42 and 2.98 Å, 2 Nb at 2.68 and 2.75 Å and 2 K at 3.56 and 3.84 Å. Se10 has 1 As at 2.42 Å, 1 Nb at 2.65 Å (As–Se–Nb 91°) and 3 K (1 at 3.85, 1 at 3.98 and 1 at 4.05 Å). Se11 has 1 As at 2.50 Å, 1 Nb at 2.71 Å, 1 Se at 2.98 Å and 3 K (1 at 3.59, 1 at 3.66 and 1 at 3.84 Å). The shortest Nb–Nb distance is 3.66 Å.", "Formation energy: −0.730 eV per atom, from bcc K (space group Im-3m), bcc Nb (space group Im-3m), grey As (space group R-3m) and trigonal Se (space group P3_121).", "Magnetism: no moments survive from a start with parallel spins.", "Band gap (vdW-DF3-opt2): 1.04 eV, indirect, from a point near k = (0, 0.6, 0) to a point near k = (0.87, 0.07, −0.53). The least direct gap is 1.13 eV, at a point near k = (0.27, 0.67, −0.27). Here k is in the reciprocal axes of the conventional cell."]}, "run_times": {"this_calculation": ["The learned potential PET-MAD, first guess at the structure, which DFT may not use (34 atoms): 11 s on 4 vCPUs (AMD EPYC).", "VASP, vdW-DF3-opt2 single point, 2 runs (34 atoms): 4.1 min (24 k-points) and 4.4 min (9 k-points, spin-polarised, light settings) on 32 vCPUs (AMD EPYC).", "The learned potential PET-OMat, finite-difference Hessian to precondition DFT's relaxation (34 atoms): 16 s on 4 vCPUs (AMD EPYC).", "VASP, vdW-DF3-opt2 relaxation (34 atoms, 9 k-points, 6 steps): 15 min on 32 vCPUs (AMD EPYC).", "VASP, vdW-DF3-opt2 single point with band energies (34 atoms, 12 k-points, bands at 137 k-points): 30 min on 32 vCPUs (AMD EPYC).", "Together these used 29 vCPU-hours."]}}